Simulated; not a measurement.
{"material": "amorphous Sr₀.₇La₀.₃O₀.₇N₀.₃ on monolayer WS₂", "family": "amorphous insulators on monolayer channels", "design": {"channel": "WS2", "host": "Sr", "guest": "La", "share": 0.3, "nitrogen": 0.3}, "what": "one cell of amorphous Sr₀.₇La₀.₃O₀.₇N₀.₃", "formula": "La15Sr35N15O35", "method": "Quenched from the melt with the learned potential PET-MAD, which also gave the vibrations, and relaxed with its cell in r²SCAN (our DFT code). The gap with vibrations is from one snapshot, so its difference from the gap at rest is noisy. A gap is at Γ. It passes over one filled level for every 20 anions, and up to as many empty ones that are spread over fewer than ten atoms. The optical permittivity is from r²SCAN in VASP.", "check_against_measurements": {"summary": "This method failed its check, against 20 barriers for holes by photoemission on MoS₂ and WS₂ of one or more layers. A change of insulator was 1.31 eV off (root mean square), where 0.5 was allowed and predicting no change gives 1.28. The values were 1.0 eV off, and the worst, one each of TiO₂ and ZnO, 2.5 eV. Three changes of channel on silica were 0.95 eV off, against 0.57. Six conduction edges by internal photoemission were from 0.4 eV too low to 1.4 eV too high. These figures are from before hydrogen was tethered to the anions in the melt. The channel's gap, which the barrier for electrons subtracts, is unchecked, as are the density, the permittivity and the bonds.", "properties": {}}, "caveats": ["By our own rule, a cell is partly crystallised if its cations' strongest Bragg peak is over half a perfect crystal's. Glassy ones have 0.15 to 0.4 of it, and some lie between.", "The hybrid's gaps of these glasses can miss those of real films by about 2 eV either way. Silica's is 9.9 eV against a measured 8.9 (Afanas'ev and Stesmans, 2000)."], "quench_ps": 14.1, "partly_crystallised": true, "density_g_cm3": 4.689, "optical_permittivity_zz": 4.294, "gap_ev": {"r2scan": 1.117, "hse06": 1.745, "dielectric_dependent_pbe0": 2.332, "dielectric_dependent_pbe0_with_vibrations": 2.362}, "cations": {"La": {"anions_around": 5.067, "median_bond_angstrom": 2.444}, "Sr": {"anions_around": 5.086, "median_bond_angstrom": 2.562}}, "largest_force_left_ev_angstrom": 0.151, "structure_from_learned_potential": {"lattice_angstrom": [[12.883, 0.0, 0.0], [0.0, 12.883, 0.0], [0.0, 0.0, 12.883]], "sites_fractional": [["O", 0.7368, 0.7973, 0.9725], ["La", 0.7275, 0.3699, 0.7463], ["Sr", 0.9291, 0.1674, 0.7496], ["La", 0.3784, 0.4903, 0.957], ["Sr", 0.5896, 0.6937, 0.0492], ["O", 0.5626, 0.1843, 0.5068], ["Sr", 0.518, 0.4777, 0.2519], ["La", 0.7385, 0.982, 0.3595], ["La", 0.1256, 0.8829, 0.7108], ["Sr", 0.4847, 0.2211, 0.3383], ["O", 0.8762, 0.1545, 0.2711], ["N", 0.2107, 0.5618, 0.9601], ["La", 0.7451, 0.5873, 0.5588], ["Sr", 0.9659, 0.1307, 0.4362], ["Sr", 0.9928, 0.6595, 0.6544], ["O", 0.806, 0.0556, 0.032], ["O", 0.3519, 0.7683, 0.483], ["O", 0.072, 0.3103, 0.7887], ["Sr", 0.2373, 0.353, 0.4643], ["N", 0.7538, 0.0002, 0.7749], ["Sr", 0.6365, 0.9636, 0.0864], ["La", 0.7159, 0.2043, 0.1947], ["O", 0.9983, 0.8662, 0.0357], ["O", 0.8218, 0.3393, 0.1306], ["N", 0.3191, 0.2541, 0.6117], ["Sr", 0.8645, 0.7442, 0.1038], ["O", 0.8361, 0.8501, 0.2601], ["Sr", 0.6716, 0.7333, 0.3089], ["O", 0.2794, 0.1122, 0.9202], ["Sr", 0.6652, 0.4063, 0.0309], ["N", 0.8487, 0.9928, 0.4985], ["Sr", 0.9535, 0.3888, 0.5895], ["Sr", 0.6879, 0.3298, 0.4827], ["O", 0.8747, 0.7016, 0.5053], ["Sr", 0.9177, 0.2083, 0.0251], ["N", 0.3477, 0.0769, 0.3829], ["N", 0.0397, 0.0276, 0.8366], ["La", 0.5508, 0.5951, 0.7639], ["Sr", 0.3724, 0.9792, 0.8382], ["Sr", 0.0729, 0.727, 0.9119], ["N", 0.6634, 0.7143, 0.6865], ["Sr", 0.476, 0.9342, 0.3077], ["Sr", 0.9488, 0.4255, 0.8803], ["O", 0.0438, 0.3686, 0.0472], ["Sr", 0.4658, 0.5114, 0.5099], ["O", 0.6755, 0.5829, 0.1739], ["La", 0.14, 0.9981, 0.9816], ["O", 0.6072, 0.4469, 0.6216], ["O", 0.9886, 0.5112, 0.2446], ["La", 0.4378, 0.3456, 0.7134], ["O", 0.8279, 0.2724, 0.8753], ["N", 0.334, 0.3472, 0.8694], ["Sr", 0.6195, 0.859, 0.8307], ["N", 0.1647, 0.694, 0.7364], ["O", 0.1074, 0.2563, 0.3675], ["O", 0.9347, 0.7899, 0.7806], ["O", 0.6659, 0.5151, 0.8821], ["N", 0.8617, 0.507, 0.7124], ["N", 0.3813, 0.5405, 0.6938], ["La", 0.2358, 0.6641, 0.5718], ["N", 0.811, 0.2596, 0.622], ["N", 0.6141, 0.8892, 0.4335], ["O", 0.5391, 0.0123, 0.9239], ["Sr", 0.4492, 0.2176, 0.9696], ["O", 0.2273, 0.8701, 0.8844], ["Sr", 0.2036, 0.1695, 0.7411], ["Sr", 0.8026, 0.6482, 0.8454], ["Sr", 0.3089, 0.7066, 0.8553], ["Sr", 0.1984, 0.4746, 0.757], ["N", 0.0874, 0.0007, 0.3377], ["La", 0.1916, 0.1202, 0.279], ["Sr", 0.1754, 0.2735, 0.9623], ["O", 0.8447, 0.4636, 0.4482], ["La", 0.6811, 0.1328, 0.8874], ["O", 0.4775, 0.4167, 0.0809], ["La", 0.8806, 0.9327, 0.8939], ["O", 0.2742, 0.9986, 0.6641], ["O", 0.5654, 0.8215, 0.1804], ["La", 0.0792, 0.5328, 0.0883], ["Sr", 0.7077, 0.0942, 0.601], ["O", 0.6002, 0.6132, 0.4374], ["Sr", 0.5266, 0.7715, 0.5419], ["N", 0.1083, 0.7994, 0.546], ["Sr", 0.9952, 0.5774, 0.4126], ["O", 0.4924, 0.7166, 0.8875], ["O", 0.9468, 0.6042, 0.9855], ["Sr", 0.969, 0.8538, 0.4206], ["O", 0.1145, 0.5078, 0.5446], ["Sr", 0.8056, 0.8551, 0.6277], ["O", 0.4035, 0.3964, 0.3797], ["O", 0.6242, 0.2187, 0.0413], ["O", 0.5976, 0.071, 0.248], ["Sr", 0.9523, 0.9962, 0.1847], ["Sr", 0.9932, 0.3131, 0.2298], ["La", 0.4007, 0.105, 0.5531], ["O", 0.0856, 0.1342, 0.102], ["Sr", 0.7946, 0.4717, 0.261], ["O", 0.5697, 0.2564, 0.8084], ["O", 0.6433, 0.3415, 0.295], ["Sr", 0.2345, 0.9144, 0.4568]]}, "structure_after_r2scan": {"lattice_angstrom": [[12.807, 0.602, -0.32], [0.602, 12.642, -0.591], [-0.32, -0.591, 13.013]], "sites_fractional": [["O", 0.7401, 0.805, 0.9588], ["La", 0.7496, 0.3795, 0.7229], ["Sr", 0.9482, 0.1651, 0.7622], ["La", 0.3865, 0.4336, 0.9606], ["Sr", 0.5885, 0.6998, 0.9963], ["O", 0.5947, 0.1655, 0.4535], ["Sr", 0.4617, 0.483, 0.2123], ["La", 0.6908, 0.0039, 0.3622], ["La", 0.1332, 0.8655, 0.7441], ["Sr", 0.4466, 0.2572, 0.2905], ["O", 0.821, 0.1688, 0.3132], ["N", 0.2212, 0.5384, 0.9742], ["La", 0.7683, 0.5866, 0.5503], ["Sr", 0.937, 0.1124, 0.4681], ["Sr", 0.0141, 0.6444, 0.6568], ["O", 0.7915, 0.0882, 0.052], ["O", 0.435, 0.6601, 0.5721], ["O", 0.0792, 0.3003, 0.7474], ["Sr", 0.2481, 0.345, 0.4692], ["N", 0.77, 0.0103, 0.7797], ["Sr", 0.6539, 0.9537, 0.0747], ["La", 0.6916, 0.2268, 0.1732], ["O", 0.9939, 0.8664, 0.0597], ["O", 0.8099, 0.3521, 0.1498], ["N", 0.3446, 0.2401, 0.6032], ["Sr", 0.8804, 0.739, 0.1148], ["O", 0.7703, 0.8778, 0.2214], ["Sr", 0.6171, 0.7597, 0.2611], ["O", 0.3005, 0.0703, 0.0335], ["Sr", 0.7094, 0.4333, 0.0037], ["N", 0.8215, 0.9717, 0.4866], ["Sr", 0.9909, 0.3633, 0.5832], ["Sr", 0.7166, 0.3053, 0.4508], ["O", 0.9033, 0.6882, 0.5057], ["Sr", 0.9326, 0.2177, 0.0306], ["N", 0.3396, 0.126, 0.3537], ["N", 0.0281, 0.0508, 0.9053], ["La", 0.5385, 0.6125, 0.7288], ["Sr", 0.3737, 0.9456, 0.8805], ["Sr", 0.0821, 0.7152, 0.9283], ["N", 0.6835, 0.7298, 0.6612], ["Sr", 0.4258, 0.981, 0.2191], ["Sr", 0.9779, 0.4207, 0.8708], ["O", 0.0531, 0.3595, 0.0433], ["Sr", 0.5067, 0.5086, 0.4631], ["O", 0.6147, 0.5748, 0.1339], ["La", 0.1373, 0.9878, 0.0328], ["O", 0.6387, 0.4581, 0.5909], ["O", 0.9904, 0.6195, 0.2333], ["La", 0.4554, 0.3211, 0.7199], ["O", 0.838, 0.2983, 0.8791], ["N", 0.3403, 0.2889, 0.8695], ["Sr", 0.6294, 0.8768, 0.8074], ["N", 0.1831, 0.6759, 0.7549], ["O", 0.0764, 0.2663, 0.416], ["O", 0.9539, 0.7943, 0.7899], ["O", 0.6693, 0.5491, 0.862], ["N", 0.8816, 0.5095, 0.6973], ["N", 0.4017, 0.505, 0.7749], ["La", 0.2547, 0.6406, 0.5931], ["N", 0.8407, 0.2451, 0.608], ["N", 0.5346, 0.9245, 0.3899], ["O", 0.5515, 0.0313, 0.9145], ["Sr", 0.4557, 0.1735, 0.0195], ["O", 0.2201, 0.8537, 0.919], ["Sr", 0.2365, 0.1731, 0.7312], ["Sr", 0.8136, 0.6558, 0.8334], ["Sr", 0.3221, 0.6787, 0.8861], ["Sr", 0.209, 0.4574, 0.7664], ["N", 0.0828, 0.9895, 0.3837], ["La", 0.1574, 0.121, 0.3148], ["Sr", 0.218, 0.2564, 0.0224], ["O", 0.8629, 0.4433, 0.4087], ["La", 0.6813, 0.1532, 0.8841], ["O", 0.3739, 0.3405, 0.1157], ["La", 0.8868, 0.9388, 0.9104], ["O", 0.2607, 0.9761, 0.7033], ["O", 0.5268, 0.8394, 0.1223], ["La", 0.0887, 0.5252, 0.0987], ["Sr", 0.7112, 0.1083, 0.6161], ["O", 0.6248, 0.6279, 0.3981], ["Sr", 0.551, 0.7794, 0.5156], ["N", 0.1325, 0.7886, 0.5626], ["Sr", 0.007, 0.5576, 0.4024], ["O", 0.4824, 0.7652, 0.8473], ["O", 0.9578, 0.5971, 0.9816], ["Sr", 0.9785, 0.8329, 0.4222], ["O", 0.1359, 0.4989, 0.5576], ["Sr", 0.8292, 0.8541, 0.6332], ["O", 0.3688, 0.4313, 0.3639], ["O", 0.6067, 0.2868, 0.0167], ["O", 0.5545, 0.1091, 0.1802], ["Sr", 0.9154, 0.0072, 0.2002], ["Sr", 0.9409, 0.3042, 0.283], ["La", 0.4425, 0.0944, 0.4917], ["O", 0.0466, 0.1286, 0.161], ["Sr", 0.7311, 0.503, 0.2725], ["O", 0.6275, 0.2422, 0.7412], ["O", 0.6051, 0.3733, 0.295], ["Sr", 0.2262, 0.9253, 0.5065]]}, "run_times": ["r²SCAN and HSE06 on the channel in our DFT code, 2 runs (3 to 12 atoms): 22 to 28 s each on 16 vCPUs (AMD EPYC, Intel Xeon).", "melt, quench and vibrations of the glass with PET-MAD, 6 runs (100 atoms): 1,282 to 2,159 s each on 4 vCPUs (AMD EPYC).", "r²SCAN relaxation of the glass in our DFT code, 6 runs (100 atoms): 199 to 1,052 s each on 16 vCPUs (AMD EPYC, Intel Xeon).", "levels of the glass in our DFT code, once with HSE06 and twice with dielectric-dependent PBE0, 6 runs (100 atoms): 358 to 987 s each on 16 vCPUs (AMD EPYC, Intel Xeon).", "melt and quench of the film with PET-MAD, 16 runs (119 atoms): 1,651 to 2,405 s each on 4 vCPUs (AMD EPYC).", "relaxation of the sheet on the film with PET-MAD and D3, 16 runs (155 atoms): 292 to 1,172 s each on 4 vCPUs (AMD EPYC).", "r²SCAN+rVV10 relaxation of the stack in our DFT code, 16 runs (155 atoms): 101 to 219 s each on 16 vCPUs (AMD EPYC, Intel Xeon)."]}